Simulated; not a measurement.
{"film": "amorphous In–Ga–Zn oxide (In:Ga:Zn = 3:1:1)", "defect": "one H in an oxygen vacancy", "method": "Plane-wave PAW DFT in VASP 6.6.1, with the potentials In_d, Ga_d_GW, Zn, O and H, at 450 eV, in a periodic amorphous cell of about 72 metal atoms, made self-consistent at the one k-point (¼, ¼, ¼). Each run begins with a rough one in PBEsol, which in a charged cell gives a BRMIX warning, as it starts from neutral atoms. Every run is a single point at a structure that r²SCAN relaxed in our DFT code, in a cell that a learned potential had quenched. A defect's structure is a minimum from a search about one site. It needn't be the lowest there, nor its charge the stable one. The cell has one defect for about 100 O, and a uniform background cancels any charge. Its O are matched to the perfect film's by the least movement, which also names any vacant site, and a distance from the defect is from the nearest of that site and its H. r²SCAN and LAK are meta-GGAs, and HSE06 is a screened hybrid. A shift is a core electron's binding energy, as XPS sees it, less its element's mean in the perfect cell. An initial-state shift has no hole, and is that of the depth of r²SCAN's 1s level, for the metals too. A shift with the hole comes from the cost in total energy of taking an electron from one atom's O 1s, In 3d, Ga 2p or Zn 2p shell and out of the cell, while the valence electrons relax, without spin, and the atoms and the other core electrons are held. That cost less the 1s level's depth is set against its mean over eight O, or two atoms of that metal, drawn at random from the perfect cell, and the difference is added to the initial-state shift. A defect's cell is aligned with the perfect one on the levels of the half of the atoms that lie furthest from the defect. The atoms described are any hydroxyl's O, the nearest metal to any H on metal and, where electrons are trapped, the nearby metal or pair of metals whose spheres gain most s electrons in r²SCAN. Beside an H, those must also match the metals that hold the electrons in our DFT code. If that leaves no O or no metal, the most changed one is added, which is that within 4 Å whose 1s level the defect moves most, up or down. In, Ga and Zn count as bonded to O within 2.65, 2.35 and 2.5 Å, and to H within 2.45, 2.2 and 2.25, and H to O within 1.3.", "film's_making": "The film is modelled by 8 cubic, periodic and stoichiometric cells of 168 atoms, with no surface and no hydrogen of their own. A learned potential cooled each from a melt, at 10 K/ps from 1,900 to 700 K, at no pressure. r²SCAN relaxed the cells to zero pressure, though a cube keeps a shear stress of about 1 GPa, and aged them: it put a vacancy (neutral, and +2) or a proton at each O, or a hydride beside each metal atom, relaxed, undid that and relaxed again, and kept any form that was over 0.04 eV lower with no O–O or metal–metal bond. A wider search can still find lower ones. A sputtered or ALD film isn't made so, and its structure may differ.", "known_errors": "An initial-state shift can have the wrong sign beside a defect: in our first 450 or so defects, r²SCAN's hole added 0.4 to 1.0 eV at a hydroxyl, and took 0.3 to 1.0 eV from a metal with trapped electrons, 0.2 ± 0.1 from a hydride's metal and 0.1 ± 0.2 from an O beside a vacancy. Beside a charged defect that was alone, with no free carriers, the shifts would be roughly 0.2 eV higher for each positive charge and lower for each negative one, which can be 100% of them, and that isn't added. The few drawn atoms leave the zero of the shifts with a hole unsure by about 0.04 eV, or 8% of a shift of 0.5 eV. In five defects' cells, a cutoff of 600 eV or four k-points moved r²SCAN's shifts by at most 0.01 eV, or 2% of their mean size. Between gases, such shifts were within about 5% of those of PySCF with all electrons, though each metal had only two or three gases. No larger cell was tried, and no second code has repeated a film.", "lab_check": "Against hydroxyls' measured O 1s shifts in eight crystalline hydroxides and oxyhydroxides, r²SCAN's were 14% (0.16 eV) off on average, mostly too small, which passes our bar of 25%. LAK's and HSE06's were 12% off. In amorphous InGaZnO₄, ZnGa₂O₄ and ZnAl₂O₄, seven separations of O 1s from a metal's line, less the same in that metal's own oxide, were 92% (0.23 eV) off in r²SCAN, which misses that bar, though the sources themselves scatter by 0.1 to 0.3 eV. The shifts of metal–metal bonds in GaSe and InSe had the right sign and were 33% too small, but are too few for a test. No shift at a vacancy or a hydride was checked.", "series": "XPS shifts: single H atoms in oxygen vacancies in amorphous In–Ga–Zn oxide (In:Ga:Zn = 3:1:1)", "cell": {"name": "cell 1, site 124", "atoms_with_no_defect": "In42 Ga14 Zn14 O98", "side_Å": 13.01, "film's_density_g/cm³": 6.27}, "charge": "−1", "hydrogen_is": "H on metal", "metals_about_the_vacant_site_in_the_perfect_film": "In3", "atoms_within_4_Å_of_the_defect_or_described_below,_by_their_numbers_in_this_cell,_xyz_in_Å": "the vacant site: 0.27 0.96 -1.21; H 167: 0.00 0.00 0.00; Zn 59: -0.92 -1.25 -0.63; In 25: 1.42 0.92 -2.56; In 7: 1.65 0.29 0.74; In 21: -1.32 1.34 -2.35; O 156: 0.43 0.21 2.61; O 105: 1.64 2.33 0.61; O 159: -0.91 -2.45 0.93; O 78: 2.93 0.02 -1.06; O 70: 0.02 -1.93 -2.10; O 76: -2.47 -0.41 -1.48; O 119: -2.67 -0.03 1.43; In 28: -1.29 -1.10 2.54; O 165: 2.14 -1.82 1.26; O 141: -1.21 3.10 0.72; O 162: 2.90 2.52 -2.39; O 146: -1.20 -0.21 -3.91; O 106: 1.80 -0.74 -3.88; In 24: 2.58 3.68 -0.60; In 22: -2.95 2.02 0.71; O 121: 1.54 1.88 -4.61; O 113: -3.18 2.40 -1.64; Ga 45: 0.11 -1.63 -3.96; O 158: -1.63 2.77 -3.93; Zn 61: -3.75 -1.03 -0.18; In 2: 0.88 -3.43 1.79", "about_this_form": ["Its H is bonded as at charge +1, and metals nearby trap the two further electrons. Except in Ga-rich films with no In, such forms nearly always lie over their site's form at +1 in HSE06, even with the Fermi level at the conduction edge."], "atoms": [{"line": "O 1s of atom 146", "is": "the most changed O within 4 Å", "neighbours_(and_how_many_O_each_metal_has)": "Ga at 1.93 Å (5 O), Zn at 1.96 Å (4 O), Zn at 2.02 Å (4 O), In at 2.20 Å (4 O)", "from_the_defect_Å": 3.29, "in_the_perfect_film": "Ga at 1.94 Å (5 O), Zn at 1.98 Å (4 O), Zn at 2.14 Å (5 O), In at 2.15 Å (5 O)", "moved_from_there_Å": 0.12, "initial-state_shift_in_r²SCAN_eV": -0.49, "of_which_the_change_from_the_perfect_film_eV": -0.27, "shift_with_the_hole_eV": {"r²SCAN": -0.49, "LAK": -0.56, "HSE06": -0.55}}, {"line": "Zn 2p of atom 59", "is": "the nearest metal to an H on metal", "neighbours": "O at 1.88, 1.95 and 1.97 Å; H at 1.68 Å; nearest metal Zn at 2.88 Å", "from_the_defect_Å": 1.68, "in_the_perfect_film": "O at 1.88, 1.93, 1.99 and 2.09 Å; nearest metal Zn at 2.74 Å", "moved_from_there_Å": 0.88, "initial-state_shift_in_r²SCAN_eV": 0.02, "of_which_the_change_from_the_perfect_film_eV": 0.2, "shift_with_the_hole_eV": {"r²SCAN": -0.33, "LAK": -0.39, "HSE06": -0.35}}, {"line": "In 3d of atom 21", "is": "a metal with a share of the trapped electrons", "neighbours": "O at 2.16, 2.20, 2.25 and 2.27 Å; nearest metal In at 2.78 Å", "from_the_defect_Å": 1.99, "in_the_perfect_film": "O at 2.06, 2.14, 2.15, 2.15 and 2.19 Å; nearest metal Zn at 2.98 Å", "moved_from_there_Å": 0.27, "s_electrons_gained_in_r²SCAN": 0.12, "initial-state_shift_in_r²SCAN_eV": 0.26, "of_which_the_change_from_the_perfect_film_eV": 0.17, "shift_with_the_hole_eV": {"r²SCAN": -0.31, "LAK": -0.33, "HSE06": -0.32}}, {"line": "In 3d of atom 25", "is": "a metal with a share of the trapped electrons", "neighbours": "O at 2.15, 2.19, 2.27 and 2.31 Å; nearest metal In at 2.78 Å", "from_the_defect_Å": 1.77, "in_the_perfect_film": "O at 2.06, 2.07, 2.18, 2.18 and 2.18 Å; nearest metal In at 3.11 Å", "moved_from_there_Å": 0.36, "s_electrons_gained_in_r²SCAN": 0.12, "initial-state_shift_in_r²SCAN_eV": 0.32, "of_which_the_change_from_the_perfect_film_eV": 0.21, "shift_with_the_hole_eV": {"r²SCAN": -0.28, "LAK": -0.28, "HSE06": -0.3}}], "other_atoms_within_4_Å": {"columns": "the atom (and its neighbours), its distance from the defect in Å, its initial-state shift in r²SCAN, and the change in that from the perfect film, in eV", "rows": ["In 7 (5 O and 1 H, was 6 O) 1.83 -0.01 -0.30", "O 156 (In4) 2.66 -0.02 -0.11", "O 105 (In3) 2.66 -0.31 -0.03", "O 159 (In3Zn) 2.77 0.03 0.10", "O 78 (In4) 2.83 0.20 0.02", "O 70 (InGaZn) 2.86 -0.91 -0.12", "O 76 (InZn3) 2.91 -0.29 -0.24", "O 119 (In3Zn) 3.03 -0.73 0.00", "In 28 (6 O) 3.06 -0.18 0.10", "O 165 (In4) 3.08 0.12 -0.12", "O 141 (In2Zn) 3.24 -0.23 0.07", "O 162 (In4) 3.28 0.22 -0.03", "O 106 (In2GaZn) 3.51 -0.20 -0.14", "In 24 (5 O) 3.62 0.07 -0.09", "In 22 (5 O, was 6 O) 3.64 0.21 0.04", "O 121 (In4) 3.75 -0.22 -0.22", "O 113 (In4) 3.76 0.30 -0.20", "Ga 45 (5 O) 3.78 -0.36 -0.12", "O 158 (In3) 3.78 -0.35 -0.23", "Zn 61 (5 O) 3.90 0.13 -0.01", "In 2 (6 O) 3.97 0.06 -0.03"]}, "initial-state_shifts_in_r²SCAN_of_the_cell's_97_O": {"mean_change_from_the_perfect_film_of_the_15_within_4_Å_eV": -0.1, "greatest_eV": {"here": 0.96, "at_the_same_sites_in_the_perfect_film": 0.86}, "number_over_+0.8_eV": {"here": 2, "at_the_same_sites_in_the_perfect_film": 3}}, "rough_addition_to_the_shifts_beside_the_defect_if_it_were_alone,_with_no_background_or_free_carriers,_as_a_point_charge_in_the_film's_calculated_static_permittivity_eV": -0.18, "mean_seconds_for_one_hole_on_16_vCPUs,_with_the_last_two_starting_from_r²SCAN's_orbitals": {"the start in PBEsol": 293, "r²SCAN": 447, "LAK": 546, "HSE06": 2804}, "run_times": ["r²SCAN ground state, with core levels and field gradients, in VASP, 2 runs (168 atoms): 529 to 709 s each on 16 vCPUs (Intel Xeon).", "single points with a core hole in r²SCAN, then LAK, then HSE06, in VASP, 4 runs (168 atoms): 3,524 to 5,291 s each on 16 vCPUs (AMD EPYC, Intel Xeon).", "LAK ground state, with core levels and field gradients, in VASP (168 atoms): 905 s on 16 vCPUs (AMD EPYC).", "HSE06 ground state, with core levels and field gradients, in VASP (168 atoms): 4,401 s on 16 vCPUs (AMD EPYC)."]}